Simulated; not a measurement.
{"formula": "VMnCo2", "space_group": "P4/mmm", "property": "magnetic moments under pressure", "method": {"name": "r²SCAN, from cells of slightly less and more volume with the shape and atoms relaxed, at 0 K", "program": "dft", "known_error": "In our tests of r²SCAN on three strongly magnetic metals, the net moment's fall with pressure was within 12% of the measured one in two of them, but three times too small in YFe₂, and in 29 crystals whose d ln m/d ln V was 1 or more, another meta-GGA found no magnetic order in half, and typically differed by a factor of two in the rest."}, "notes": ["r²SCAN can give V, Cr or Mn moments that are too large, or that the real metal lacks, and may then make it far too soft. In one test, on ten metals in which a third or more of the atoms were of those elements and had at least 1 μB, three bulk moduli were 24 to 43% below the measured ones, and the rest within 18%.", "The remaining notes are on the crystal's structure and ground state.", "r²SCAN puts the magnetic metals Cr, Fe and Co too low in energy beside many of their compounds, so one that has been made can seem unstable, most of all where that element is among its competing phases.", "r²SCAN can give a metal moments that are too large, or that the real one lacks, and can choose the wrong order."], "caution": "Some of these results are doubtful; see the notes after them.", "values": {"log_moment_slope_with_log_volume": 1.16, "hydrostatic_bulk_modulus_GPa": 158}, "structure": {"cell": {"a": 3.538, "c": 3.793}, "sites": [["V", "1a", 0, 0, 0], ["Mn", "1c", 0.5, 0.5, 0], ["Co", "2e", 0, 0.5, 0.5]], "relaxed_in": "r²SCAN", "starting_structure": "a calculated one from the Alexandria database"}, "ground_state": {"method": "r²SCAN", "program": "dft", "energy_above_hull_meV_per_atom": 150, "magnetic_order": "ferrimagnetic"}, "notes_on_the_results": {"notes": ["With 2% less and more volume (steps of 0.02 in ln V), and the shape and atoms relaxed, in the same magnetic order, the pressure changes by +3.30 and −3.00 GPa, which is a bulk modulus of 158 GPa. Each 1% of volume changes a by 0.30% and c by 0.40%.", "The integral of the spin density's size, which is 2.08 μB per atom, changes by −2.34% when squeezed and by +2.30% when stretched, so d ln m/d ln V is 1.16. The net moment changes by −0.008 and +0.008 μB per formula unit.", "In this method a strain lowers the structure's energy, so it is mechanically unstable, and these results are for it with its symmetry kept.", "The remaining notes are on the crystal's structure and ground state.", "The crystal lies 150 meV per atom above another structure of this formula, one from our own calculations in space group Fm-3m."]}, "run_times": {"this_property": ["r²SCAN relaxation in a fixed cell, 7 runs (4 atoms, 4,394 k-points, spin-polarised, 1 step): 14 to 31 s each on 16 vCPUs (Intel Xeon), summing to 2.2 min."]}}